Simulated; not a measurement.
{"material": "amorphous Ge₄₀Sb₈Te₅₂", "family": "selector and phase-change alloys", "design": {"base": "Te", "second": "Ge", "second_percent": 40, "third": "Sb", "third_percent": 8, "fourth": null, "fourth_percent": 0}, "nominal_atomic_percent": {"Ge": 40.0, "Sb": 8.0, "Te": 52.0}, "method": "One cell of this glass, which learned potentials quenched from the melt and DFT then relaxed. One cell's values scatter about the glass's. The melts were cooled under a load, which was chosen to bring six trial glasses near their measured densities. So fast a quench leaves more disorder than a real glass has, and the composition may really crystallise or unmix. VASP then calculated the cells in r²SCAN+rVV10 at one k-point, without spin. A cell counts as relaxed if no force is over 0.15 eV/Å. A learned potential proposes how the ions follow a strain or a field, and directions in which it slides are pinned. That can leave one cell's modulus a fifth too high. The moduli are Voigt's averages, an upper bound. Neighbours are counted within 0.4 Å of the sum of their covalent radii but not across four-membered rings, and their means are over the atoms. The mean bond length averages each kind of bond's median. The formation energy is from the elements' crystals and molecules, whose runs had their own cutoff and k-meshes, with no correction. The electrons' responses are plain r²SCAN's. The spectrum is of independent electrons on a finer mesh, with the empty bands raised by HSE06's shift. Tauc's line is fitted where α is 100,000 to 400,000 per cm. The index is at 1550 nm, from that spectrum alone. The index leaves out the defects' absorption, below the Tauc gap or under 0.25 eV in r²SCAN. A nearly gapless cell's index can be a fifth from the others'.", "check_against_measurements": {"summary": "Against measurements on chalcogenide films and glasses, this method's mean error, and its root-mean-square error in a change, were: density 3% low and 4% (32 cases, and 1 with no value); Young's modulus 14% low and 20% (32 cases); index 7% high and 11% (18 cases); dielectric constant κ 4% high and 24% (8 cases, and 2 with no value); Tauc gap 22% low and 29% (27 cases). Over amorphous materials of all sorts, they were 1% high and 2% for 50 bond lengths, and 1% high and 13% for 53 coordination numbers. Between like materials the Tauc gap did no better than predicting no change. There were too few cases to judge dielectric constant κ. No formation energy or thermal conductivity was compared.", "properties": {"density": {"bar": "met", "least_change_taken_as_resolved": "10%"}, "Young's modulus": {"bar": "missed, with an error in a change of 20%, against a bar of 13% and 44% for predicting no change", "least_change_taken_as_resolved": "22%"}, "refractive index": {"bar": "missed, with an error in a change of 11%, against a bar of 3.5% and 22% for predicting no change", "least_change_taken_as_resolved": "13%"}, "mean bond length": {"bar": "missed, with an error in a change of 2.7% among films, against a bar of 2% and 22% for predicting no change", "least_change_taken_as_resolved": "4%"}, "mean coordination number": {"bar": "missed, with an error in a change of 13% (15% among films), against a bar of 10% and 69% for predicting no change", "least_change_taken_as_resolved": "17%"}}, "failed": {"Tauc gap, between like materials": "an error in a change of 29%, against a bar of 9% and 24% for predicting no change"}}, "atoms_in_the_cell": {"Ge": 40, "Sb": 8, "Te": 52}, "density_g_per_cm3": 5.615, "youngs_modulus_gpa": 26.735, "mean_coordination": 2.9, "mean_bond_length_angstrom": 2.722, "formation_energy_ev_per_atom": 0.05, "bulk_modulus_gpa": 21.049, "shear_modulus_gpa": 10.376, "failures": [], "structure_from_the_learned_potential": {"cubic_cell_side_angstrom": 14.491, "positions_angstrom": {"Ge": [[6.738, 13.288, 6.507], [3.008, 0.03, 7.12], [3.901, 3.108, 4.626], [9.911, 7.347, 6.947], [13.499, 0.939, 12.545], [3.206, 13.468, 13.174], [9.029, 5.133, 6.196], [3.012, 11.614, 11.539], [2.163, 5.549, 8.78], [3.446, 7.733, 11.908], [5.683, 0.794, 2.05], [10.118, 7.462, 10.738], [11.576, 11.381, 13.988], [11.386, 5.569, 9.818], [9.706, 0.68, 13.25], [10.355, 12.78, 6.327], [1.006, 3.313, 5.812], [1.549, 9.092, 7.235], [2.864, 5.032, 3.025], [6.365, 5.856, 9.21], [11.139, 7.549, 0.144], [1.876, 1.94, 0.384], [12.593, 9.6, 8.526], [6.554, 5.133, 1.674], [10.355, 5.029, 3.975], [13.453, 0.647, 8.181], [0.595, 8.159, 2.86], [11.368, 13.363, 10.367], [13.323, 4.394, 10.93], [6.832, 12.651, 13.688], [12.425, 3.58, 1.222], [12.049, 1.736, 4.518], [8.267, 2.038, 5.413], [11.544, 9.419, 10.859], [11.98, 9.625, 3.032], [1.291, 12.087, 9.717], [3.119, 7.126, 6.891], [4.126, 2.306, 7.001], [13.695, 0.263, 3.312], [14.276, 11.935, 5.43]], "Sb": [[4.077, 1.167, 11.906], [5.471, 11.139, 10.533], [4.11, 8.396, 1.025], [7.464, 8.476, 4.469], [9.88, 4.343, 12.371], [5.018, 11.606, 5.053], [1.469, 11.918, 3.203], [10.023, 3.802, 8.368]], "Te": [[12.652, 5.122, 13.526], [2.251, 9.709, 13.143], [6.639, 10.156, 12.909], [6.444, 3.179, 3.607], [13.667, 12.934, 11.807], [4.706, 12.757, 0.706], [12.942, 9.052, 13.046], [1.21, 13.916, 0.321], [10.067, 9.449, 5.412], [8.805, 6.97, 12.907], [6.36, 1.132, 7.746], [8.383, 8.167, 8.962], [8.386, 2.838, 14.184], [6.96, 10.847, 3.024], [11.011, 0.946, 6.807], [8.883, 6.368, 2.208], [2.926, 9.622, 3.817], [4.164, 3.854, 9.181], [0.312, 3.746, 8.383], [4.426, 2.478, 0.187], [12.366, 6.872, 7.786], [3.567, 0.636, 3.74], [13.882, 9.275, 5.634], [13.026, 4.063, 5.025], [6.495, 5.557, 6.531], [2.664, 11.481, 7.34], [0.52, 3.162, 2.23], [5.187, 6.593, 13.451], [6.606, 14.181, 11.577], [7.852, 3.687, 10.105], [9.966, 11.349, 11.623], [8.409, 12.458, 8.31], [1.105, 2.566, 12.453], [12.619, 6.962, 2.551], [9.982, 9.861, 1.149], [1.648, 5.925, 11.36], [5.052, 6.775, 3.24], [1.403, 6.148, 4.992], [11.871, 2.099, 10.816], [9.937, 2.464, 3.125], [2.107, 0.248, 9.618], [5.821, 9.442, 6.6], [0.505, 0.46, 5.903], [4.437, 8.556, 9.676], [0.445, 9.111, 9.63], [8.182, 14.027, 4.422], [14.301, 10.473, 1.44], [12.1, 12.616, 3.913], [12.107, 0.962, 0.314], [1.801, 6.744, 0.852], [8.864, 13.409, 0.613], [12.666, 12.428, 8.091]]}}, "structure_relaxed_by_dft": {"cubic_cell_side_angstrom": 14.596, "positions_angstrom": {"Ge": [[6.783, 13.333, 6.482], [2.771, 0.06, 7.316], [3.932, 3.103, 4.652], [9.985, 7.339, 7.062], [13.628, 0.936, 12.636], [3.313, 13.495, 13.333], [9.101, 5.113, 6.294], [3.067, 11.724, 11.612], [2.222, 5.575, 8.784], [3.492, 7.815, 11.937], [5.902, 0.79, 2.189], [10.181, 7.482, 10.83], [11.345, 11.629, 14.108], [11.491, 5.567, 9.96], [9.845, 0.727, 13.318], [10.408, 13.018, 6.399], [1.007, 3.432, 5.837], [1.629, 9.27, 7.295], [2.879, 5.084, 3.049], [6.323, 5.911, 9.386], [11.288, 7.683, 0.049], [1.921, 1.846, 0.528], [12.658, 9.714, 8.575], [6.49, 5.108, 1.668], [10.386, 5.125, 3.965], [13.624, 0.774, 8.208], [0.586, 8.352, 2.64], [11.522, 13.432, 10.552], [13.492, 4.361, 11.077], [6.963, 12.673, 13.808], [12.542, 3.66, 1.219], [12.172, 1.787, 4.429], [8.514, 1.987, 5.381], [11.604, 9.478, 10.953], [12.035, 9.745, 2.986], [1.3, 12.219, 9.802], [3.241, 7.194, 6.953], [4.239, 2.236, 7.073], [13.787, 0.187, 3.267], [14.188, 12.001, 5.585]], "Sb": [[4.218, 1.15, 12.192], [5.554, 11.304, 10.591], [4.263, 8.484, 1.017], [7.502, 8.412, 4.54], [9.825, 4.305, 12.469], [5.074, 11.682, 4.969], [1.285, 12.06, 3.363], [10.06, 3.797, 8.501]], "Te": [[12.692, 5.145, 13.589], [2.336, 9.789, 13.24], [6.693, 10.197, 12.948], [6.476, 3.208, 3.653], [13.771, 12.958, 12.042], [4.866, 12.822, 0.747], [13.054, 9.096, 13.102], [1.337, 13.868, 0.429], [10.124, 9.382, 5.43], [8.899, 6.959, 13.063], [6.448, 1.015, 7.836], [8.396, 8.18, 9.056], [8.362, 2.785, 14.316], [6.921, 10.693, 2.941], [11.079, 1.077, 6.735], [8.789, 6.374, 2.209], [2.848, 9.728, 3.68], [4.2, 3.816, 9.277], [0.303, 3.806, 8.407], [4.51, 2.431, 0.217], [12.466, 6.935, 7.929], [3.7, 0.59, 3.762], [14.013, 9.328, 5.735], [13.142, 4.142, 5.014], [6.543, 5.54, 6.695], [2.823, 11.798, 7.405], [0.496, 3.143, 2.301], [5.16, 6.546, 13.506], [6.723, 14.32, 11.779], [7.813, 3.714, 10.179], [9.964, 11.435, 11.661], [8.468, 12.393, 8.261], [1.141, 2.546, 12.703], [12.735, 7.085, 2.318], [9.991, 9.862, 1.126], [1.63, 6.066, 11.324], [5.041, 6.814, 3.29], [1.496, 6.23, 5.074], [12.054, 2.051, 10.839], [10.019, 2.542, 3.084], [1.684, 0.368, 9.674], [5.794, 9.526, 6.582], [0.484, 0.512, 5.817], [4.508, 8.757, 9.733], [0.493, 9.344, 9.666], [8.292, 14.07, 4.419], [14.323, 10.668, 1.408], [12.106, 12.687, 4.021], [12.203, 1.027, 0.311], [1.906, 6.858, 0.823], [9.13, 13.391, 0.531], [12.742, 12.661, 8.183]]}}, "run_times": ["melt and quench on a learned NEP in LAMMPS, and an anneal on PET-MAD-S 1.6, 6 runs (100 atoms): 736 to 927 s each on 4 vCPUs (AMD EPYC, Intel Xeon).", "r²SCAN+rVV10 relaxation in VASP, 6 runs (100 atoms): 537 to 1,765 s each on 16 vCPUs (AMD EPYC, Intel Xeon).", "r²SCAN response to a field in VASP, with no result, 3 runs: 67 to 182 s each on 16 vCPUs (AMD EPYC, Intel Xeon).", "r²SCAN+rVV10 elastic constants in VASP, 6 runs (100 atoms): 1,002 to 1,700 s each on 16 vCPUs (AMD EPYC, Intel Xeon).", "HSE06 levels in VASP, 4 runs (100 atoms): 176 to 259 s each on 16 vCPUs (AMD EPYC, Intel Xeon).", "r²SCAN optical spectrum in VASP, 4 runs (100 atoms): 388 to 1,005 s each on 16 vCPUs (AMD EPYC, Intel Xeon).", "r²SCAN response to a field in VASP (100 atoms): 4,008 s on 16 vCPUs (AMD EPYC).", "r²SCAN+rVV10 force constants in VASP (100 atoms): 1,047 s on 16 vCPUs (AMD EPYC)."]}